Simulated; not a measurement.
{"step": "TiI4* + AlI2* → AlI3* + TiI3*", "face": "Al₃Ti(110)", "about": "Part of a network of reactions for the thermal atomic layer deposition of Al3Ti on itself. The slab was cut from the crystal at rev-vdW-DF2's lattice (a = 3.833, c = 8.610 Å), and is 8.1 Å thick, with its lowest 57% of atoms held and Al outermost. In rev-vdW-DF2 it had the lowest surface energy of 23 endings of 9 low-index faces that aren't polar, each in its smallest cell, at chemical potentials midway between those of the film's equilibria with its two neighbouring solids. In rev-vdW-DF2's tests of this slab with Cl, CO and an adatom, a finer k-mesh than the energies' moved an energy of adsorption by up to 0.03 eV (1.9%), a wider cell (where the site was the same) by 0.007 eV (0.5%), and more held layers by 0.07 eV (4.5%), where the percentages are of those energies' mean size.", "method": "Plane-wave PAW DFT in our DFT code. rev-vdW-DF2 made the structures and vibrations, from starts that learned potentials proposed, and r²SCAN+rVV10, optB88-vdW and RPBE are single points on those structures. optB88-vdW is close kin to rev-vdW-DF2, so their agreement shows little, and RPBE has no dispersion, so it binds large fragments too weakly. A star marks what is adsorbed. Each fragment is alone in its cell on a clean face, where a film that grows is crowded and rough. Energies are electronic, with no zero-point energy unless they say so. The slab is Al66Ti18, with its lowest 48 atoms held, in a cell of 1.40 nm² by 25 Å, with a dipole correction. Its k-mesh is 2×2 shifted for structures and 3×3 shifted for energies, which are extrapolated from a Gaussian smearing of 0.2 eV. Each energy had a search for lower electronic states. rev-vdW-DF2's also tested for a magnet, and the other methods have spin only where it found one. Wavenumbers are with the slab held still, so by the reduced mass the stretch of a bond to one of its atoms is too low, by up to about half where that atom is much the lighter. Reactants and products are each at their lowest found, and apart, from runs that aren't among those timed here. For a metal complex that any cycle doses, a whole silane, H2, O2, O3 and N2O, that is only among the forms in which it lands from the gas. Atoms count as bonded within 1.22 times the sum of their covalent radii plus 0.1 Å, and hollows of different stacking aren't told apart.", "search": "The learned potential PET-MAD began 18 scans and 40 guesses with the bonds half made, and refined the lowest, which it also tried at 24 other places. Another learned potential climbed from 32 copies of the lowest tops. DFT tried 2 of the lowest paths, and a lower one may exist. Moves between sites and conformers are taken to be faster than the step. One calculator jumped between all these structures, which is the likely cause of any warning on its trajectory's energy.", "known_errors": ["Against 15 barriers of small molecules on Ru, Rh, Ir and NiAl, derived from measurements (three are those of functionals that match molecular beams, one of them RPBE), the mean absolute error was 0.41 eV (46% of the mean size) in rev-vdW-DF2, 0.50 (55%) in r²SCAN+rVV10, 0.35 (39%) in optB88-vdW and 0.16 (18%) in RPBE. On average rev-vdW-DF2 put the 7 from the gas 0.56 eV (77%) too low, the 5 splittings on the surface 0.29 eV (31%) too low and the 3 recombinations 0.28 eV (22%) too high. In rev-vdW-DF2, 29 differences between them of over 0.2 eV (0.87 on average) were 58% off, and 86% had the right sign. So rev-vdW-DF2 missed our pass mark (0.2 eV and 25%, with differences under 50% off and 85% right in sign). RPBE met it. Trends between faces are barely tested. No measured case had a halogen, a precursor or a large ligand, or was on Mo or a silicide.", "In all 26 whole reactions that were checked against tabulated enthalpies (of metal halides, carbonyls and RuO₄), all four methods put the way from the gaseous precursor to the film too far uphill, by a mean 1.6 to 1.9 eV a molecule (47% to 57% of the mean size). Their spread doesn't show this error, and how it's shared among the steps is unknown.", "A random 162 steps were searched again on PET-MAD alone, about three times as hard and from another seed. In rev-vdW-DF2 its top was over 0.1 eV lower (about 14% of a typical barrier) in 24, and that much higher in 11. Only 10 of the lower ones were converged saddles that lead to the products, and those were at most 0.5 eV lower.", "As a test of the program alone, VASP made r²SCAN+rVV10 single points on the same structures for 1099 steps of smaller fragments without spin. Its barriers differed from our DFT code's by a mean 0.004 eV (0.6% of their mean size), and by at most 0.03."], "outcome": "The top is a saddle that was converged on DFT's forces, with a negative curvature along its mode. DFT relaxations from its two sides gave the structures before and after it. Those could stop at 0.05 eV/Å, so either may be a shelf and no true minimum.", "top_above_the_reactants_eV": {"rev-vdW-DF2": 0.22, "r²SCAN+rVV10": 0.28, "optB88-vdW": 0.24, "RPBE": 0.54, "range": "0.32 eV, 100% of their mean size (0.06 eV without RPBE)"}, "reaction_energy_eV": {"rev-vdW-DF2": -0.07, "r²SCAN+rVV10": 0.0, "optB88-vdW": -0.04, "RPBE": -0.07, "range": "0.07 eV, of values near zero (0.07 eV without RPBE)", "signs": "too near zero to tell"}, "rates": {"about": "By transition-state theory, at kT/h over the highest in free energy of the top and the two sides, with no tunnelling, diffusion or count of equivalent paths. Where two fragments meet, a constant is per site, and is to be multiplied by both coverages. The adsorbate's atoms vibrate harmonically on a rigid slab, with imaginary modes and those under 50 cm⁻¹ raised to that, which understates the entropy of what is loosely bound.", "°C": [200, 300, 400], "forward": {"rev-vdW-DF2_zero_point_change_to_the_top_eV": -0.01, "rev-vdW-DF2_prefactor_over_the_top_at_300_°C_per_s": "2.7e+12", "log10_rate_constant_per_s": {"rev-vdW-DF2": [10.1, 10.5, 10.8], "r²SCAN+rVV10": [9.5, 10.0, 10.4], "optB88-vdW": [9.9, 10.4, 10.7], "RPBE": [6.8, 7.8, 8.5], "range": [3.3, 2.7, 2.3], "range_without_RPBE": [0.6, 0.5, 0.4]}}, "backward": {"rev-vdW-DF2_zero_point_change_to_the_top_eV": 0.0, "rev-vdW-DF2_prefactor_over_the_top_at_300_°C_per_s": "7.5e+11", "log10_rate_constant_per_s": {"rev-vdW-DF2": [8.8, 9.3, 9.7], "r²SCAN+rVV10": [8.9, 9.5, 9.8], "optB88-vdW": [8.9, 9.4, 9.8], "RPBE": [5.4, 6.5, 7.3], "range": [3.5, 3.0, 2.5], "range_without_RPBE": [0.1, 0.2, 0.1]}}}, "in_rev-vdW-DF2": {"apart": {"TiI4*": "Ti to 4 Al and 1 Ti; I to 1 Al (×4)", "AlI2*": "Al to 4 Al and 1 Ti; I to 1 Al (×2)", "AlI3*": "Al to 4 Al and 1 Ti; I to 1 Al (×3)", "TiI3*": "Ti to 4 Al and 1 Ti; I to 1 Al (×2); I to 2 Al"}, "along_the_path": {"before": {"eV_against_the_top_on_the_structures_mesh": -0.2, "parting_Ti1–I5_Å": 2.84, "forming_I5–Al6_Å": 3.33, "bonded": "Ti to 4 Al and 1 Ti; I to 1 Al (×5); Al to 4 Al and 1 Ti"}, "top": {"eV_against_the_top_on_the_structures_mesh": 0.0, "parting_Ti1–I5_Å": 3.42, "forming_I5–Al6_Å": 2.75, "bonded": "Ti to 4 Al and 1 Ti; I to 1 Al (×5); I to 2 Al; Al to 4 Al and 1 Ti"}, "after": {"eV_against_the_top_on_the_structures_mesh": -0.39, "parting_Ti1–I5_Å": 6.3, "forming_I5–Al6_Å": 2.67, "bonded": "Ti to 4 Al and 1 Ti; I to 1 Al (×5); Al to 4 Al and 1 Ti; I to 2 Al"}}, "at_the_top": {"bonds_to_the_slab_Å": {"Ti1–Ti(s)": [2.75], "Ti1–Al(s)": [2.94, 2.94, 2.99, 3.01], "I2–Al(s)": [2.94], "I3–Al(s)": [2.85, 3.21], "I4–Al(s)": [2.71], "I5–Al(s)": [3.01], "Al6–Ti(s)": [2.65], "Al6–Al(s)": [2.87, 2.91, 2.93, 3.04], "I7–Al(s)": [2.95], "I8–Al(s)": [2.88]}, "own_bonds_Å": {"Ti1–I2": 2.76, "Ti1–I3": 2.84, "Ti1–I4": 2.93, "I5–Al6": 2.75, "Al6–I7": 2.75, "Al6–I8": 2.76}, "bader_charge_e": -1.85, "bader_charges_e": {"Ti1": 1.05, "I2": -0.57, "I3": -0.6, "I4": -0.63, "I5": -0.66, "Al6": 0.9, "I7": -0.67, "I8": -0.68}, "work_function_eV": {"clean": 4.3, "with_it": 4.68}, "d_band_centre_of_the_bonded_atoms_when_clean_eV": 1.23, "moment_of_the_cell_μB": 0.77, "largest_move_of_a_slab_atom_Å": 0.11, "wavenumbers_cm-1": "13i 20 23 24 38 43 48 58 58 69 71 74 77 82 86 92 97 100 150 169 203 219 251 265", "structure_Å": "Ti1 0.00 0.00 1.53; I2 2.32 1.00 2.64; I3 -2.28 -1.34 2.56; I4 -1.31 2.30 2.79; I5 1.04 -2.95 2.89; Al6 2.94 -4.25 1.40; I7 3.19 -6.60 2.81; I8 4.89 -2.82 2.73; Ti(s) 0.09 0.02 -1.22; Al(s) -1.28 -2.18 0.02; Al(s) 1.50 2.16 0.06; Al(s) 1.45 -2.14 0.03; Al(s) -1.29 2.22 0.09; Al(s) -3.97 -2.13 -0.05; Ti(s) 2.81 -4.30 -1.25; Al(s) 4.20 -2.07 0.03; Al(s) 1.41 -6.46 -0.02; Al(s) 4.20 -6.50 0.05"}}, "notes": ["Past the top further bonds part, to give TiI3* + AlI2* + I*, so the path doesn't end at the equation's products, and any backward rate follows only from detailed balance."], "doubts": ["Some of these results are doubtful; see the notes after them."], "notes_on_the_results": {"doubts": ["TiI4* has a moment in r²SCAN+rVV10 that differs from rev-vdW-DF2's by over 2 μB, so that energy may include the slab's own magnetism.", "The top has a moment in r²SCAN+rVV10 that differs from rev-vdW-DF2's by over 2 μB, so that energy may include the slab's own magnetism."]}, "run_times": ["a search for a fragment's poses with the learned potential PET-MAD (89 atoms): 531 s on 16 vCPUs (AMD EPYC).", "a search for a step's saddles with the learned potential PET-MAD (92 atoms): 1,622 s on 16 vCPUs (AMD EPYC).", "rev-vdW-DF2 search for a saddle and its ends in our DFT code, with the learned potential PET-MAD choosing the steps (92 atoms): 905 s on 16 vCPUs (AMD EPYC).", "rev-vdW-DF2 relaxation of a slab in our DFT code (84 atoms): 22 s on 16 vCPUs (AMD EPYC).", "rev-vdW-DF2 single point on a slab in our DFT code, with a search for lower electronic states, 3 runs (84 to 92 atoms): 16 to 228 s each on 16 vCPUs (AMD EPYC).", "r²SCAN+rVV10 single point on a slab in our DFT code, with a search for lower electronic states, 2 runs (84 to 92 atoms): 87 to 1,650 s each on 16 vCPUs (AMD EPYC, Intel Xeon).", "optB88-vdW single point on a slab in our DFT code, with a search for lower electronic states, 2 runs (84 to 92 atoms): 23 to 479 s each on 16 vCPUs (AMD EPYC, Intel Xeon).", "RPBE single point on a slab in our DFT code, with a search for lower electronic states, 2 runs (84 to 92 atoms): 21 to 261 s each on 16 vCPUs (AMD EPYC, Intel Xeon).", "searches for saddles and their ends with a learned potential, and not DFT (92 atoms): 31 s on one shared H100.", "rev-vdW-DF2 force constants of an adsorbate by finite differences in our DFT code, 2 runs (92 atoms): 669 to 731 s each on 16 vCPUs (Intel Xeon)."]}